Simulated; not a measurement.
{"formula": "Lu2Ti2O7", "space_group": "Fd-3m", "property": "relaxed structure and formation energy", "method": {"name": "r²SCAN", "program": "dft", "known_error": "On oxides and halides in our tests, it missed measured formation enthalpies by 0.07 eV per atom and volumes by 1% on average. Its competing phases and elements may have used one too. Put on one zero, their energies agreed within 0.13 meV per atom in nine of ten, but about one magnetic run in fifty ended in another state."}, "notes": ["A learned potential took the relaxation's first steps, and DFT finished it. No distortion of lower symmetry was looked for, except any that an order of spins or orbitals brings, so the crystal may be unstable against one.", "The hull is built from a list of measured and predicted phases of these elements, in the same method. Most of those were relaxed by a learned potential and then loosely by DFT, which in a few left the potential's cell as it was.", "In our tests the cohesive energies of 22 transition metals missed by 0.4 eV per atom on average, and a compound carries its elements' errors in proportion.", "A label such as O1 counts that element's sites, in the structure's order.", "The formation energy is relative to hcp Lu (ferromagnetic in r²SCAN, unlike the real metal; the moments lower that metal by about 25 meV per Lu atom), ω-Ti (lower in r²SCAN than its usual form) and O₂ molecules.", "A real form can lie above another if it is made at high pressure or temperature. DFT can also misrank two forms, as r²SCAN puts rutile above anatase, and hcp Co above bcc.", "In a wide-gap oxide of Ti, V, Nb, Ta, Mo or W, the gap in r²SCAN is typically 0 to 15% below the measured edge of absorption, by our tests."], "values": {"formation_energy_eV_per_atom": -3.598, "energy_above_hull_meV_per_atom": 19, "cohesive_energy_eV_per_atom": 7.04, "band_gap_eV": 3.07, "gap_is_direct": false, "least_direct_gap_eV": 3.13, "density_g_per_cm3": 7.41, "volume_Å3_per_atom": 11.36, "magnetic_order": "none", "dimensions_of_bonding": 3, "is_polar": false, "nearest_neighbours_Å": {"Ti–O": 1.95, "Lu–O": 2.16}, "neighbours": {"Lu": "8 O (2 at 2.16 and 6 at 2.44 Å, the nearest two 180° apart)", "Ti": "6 O at 1.95 Å [TiO₆ octahedron, angles 83 to 97°]", "O1": "4 Lu at 2.16 Å", "O2": "2 Ti at 1.95 Å (130° apart) and 2 Lu at 2.44 Å"}, "shortest_distances_of_other_pairs_Å": {"Lu–Lu": 3.54, "Lu–Ti": 3.54, "Ti–Ti": 3.54}, "lowest_mixture_of_other_formulas": [{"formula": "Lu2Ti4O11", "space_group": "C2/c", "share_of_atoms": 0.515, "formation_energy_eV_per_atom": -3.509, "structure_is_by_analogy": true}, {"formula": "Lu2TiO5", "space_group": "Pnma", "share_of_atoms": 0.485, "formation_energy_eV_per_atom": -3.697, "structure_is_from": "the Materials Project"}], "energy_above_that_mixture_meV_per_atom": 3}, "measured": ["Measured: density 7290 kg/m³."], "structure": {"origin_choice": 2, "cell": {"a": 9.999}, "sites": [["Lu", "16c", 0, 0, 0], ["Ti", "16d", 0.5, 0.5, 0.5], ["O", "8a", 0.125, 0.125, 0.125], ["O", "48f", 0.4179, 0.125, 0.125]], "relaxed_in": "r²SCAN", "before_relaxation": {"source": "a calculated one from the Materials Project", "space_group": "Fd-3m", "origin_choice": 2, "cell": {"a": 10.043}, "sites": [["Lu", "16c", 0, 0, 0], ["Ti", "16d", 0.5, 0.5, 0.5], ["O", "8a", 0.125, 0.125, 0.125], ["O", "48f", 0.4165, 0.125, 0.125]]}}, "notes_on_the_results": {"notes": ["Through its 8 O, Lu shares edges with 6 Lu and 6 Ti. Through its 6 O, Ti shares edges with 6 Lu, and corners with 6 Ti (Ti–O–Ti 130°).", "The crystal lies 19 meV per atom above another structure of this formula, one built by analogy with a form of Tb₂Ti₂O₇, in space group P2_1. That structure has a formation energy of −3.617 eV per atom and 11.3 Å³ per atom, and is listed with 44 atoms in its primitive cell. On its own mesh of k-points, that structure's gap is 3.5 eV in r²SCAN.", "The relaxed crystal is itself among the listed phases, one from the Materials Project, and the Materials Project or the COD lists a sample in its space group.", "No moments survive from a start with parallel spins.", "The band gap is indirect, from X to Γ. The least direct gap lies at Γ."]}, "run_times": {"relaxation_and_ground_state": ["r²SCAN single point (22 atoms, 4×4×4 k-mesh, spin-polarised): 3 s on one H100 GPU.", "r²SCAN single point (22 atoms, 6×6×6 k-mesh): 14 s on 4 vCPUs (Intel Xeon 6975P-C).", "r²SCAN relaxation (22 atoms, 4×4×4 k-mesh, 5 steps): 19 s on 4 vCPUs (Intel Xeon Platinum 8488C).", "r²SCAN single point with band energies, 2 runs (22 atoms, 4×4×4 k-mesh): 11 s (bands at 5 k-points) and 12 s (bands at 20 k-points) on 4 vCPUs.", "Together these used 3.7 vCPU-minutes and 3 s of an H100."]}}